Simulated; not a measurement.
{"formula": "Ru2MoAl", "space_group": "P4/mmm", "property": "Mössbauer parameters", "of": {"nucleus": "99Ru"}, "method": {"name": "r²SCAN", "program": "dft", "known_error": "In our tests its isomer shifts missed 11 measured ones by 0.06 mm/s on average, of a range of 1.9."}, "notes": ["The parameters are for atoms at rest. Velocities are for the γ ray of 89.4 keV. The coupling is eQVzz, for the excited level's tabulated quadrupole moment Q of +231 mb (Stone, IAEA, INDC(NDS)-0833, 2021).", "The isomer shift is against Ru metal, from the density at the nucleus by a straight line that is fitted to the measured shifts of 11 sites. Four of those are complex ions, which we calculated in salts of our own choice. We haven't compared this nucleus's calculated couplings with measured ones."], "values": {"sites": {"Ru": {"isomer_shift_mm_per_s": -0.16, "quadrupole_coupling_mm_per_s": 0.21, "Vzz_1e21_V_per_m2": 2.73, "asymmetry": 0, "Vzz_axis": "along c"}}}, "structure": {"cell": {"a": 2.978, "c": 6.272}, "sites": [["Ru", "2g", 0, 0, 0.2606], ["Mo", "1c", 0.5, 0.5, 0], ["Al", "1d", 0.5, 0.5, 0.5]], "relaxed_in": "r²SCAN", "starting_structure": "a calculated one from the Open Quantum Materials Database"}, "ground_state": {"method": "r²SCAN", "program": "dft", "energy_above_hull_meV_per_atom": 35, "magnetic_order": "none"}, "notes_on_the_results": {"notes": ["By Löwdin's projections, Ru's d orbitals hold 7.41 electrons, and dxy + dx²−y² − (dxz + dyz)/2 − dz² is +0.04, with z along the axis of Vzz. These counts move charge from anions to cations, so they compare only between sites with like neighbours, and to about 0.03 electron. A positive imbalance makes Vzz more positive, but uneven p orbitals, which aren't counted, often outweigh it."]}, "run_times": {"this_property": ["r²SCAN single point with electric field gradients (4 atoms, 17,496 k-points): 11 s on 16 vCPUs (AMD EPYC).", "r²SCAN single point with electric field gradients (4 atoms, 7,056 k-points): 20 s on 4 vCPUs (AMD EPYC).", "r²SCAN single point (4 atoms, 3,872 k-points): 16 s on 4 vCPUs (AMD EPYC).", "Together these used 5.3 vCPU-minutes."]}}